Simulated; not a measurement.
{"material": "amorphous Si₉₄Zr₆ oxynitride with 22% N", "family": "silicate glasses and oxynitrides", "design": {"base": "Si", "second": "Zr", "second_percent": 6, "third": null, "third_percent": 0, "fourth": null, "fourth_percent": 0, "nitrogen": 22}, "nominal_atomic_percent": {"N": 14.15, "O": 50.16, "Si": 33.55, "Zr": 2.14}, "method": "One cell of this glass, which learned potentials quenched from the melt and DFT then relaxed. One cell's values scatter about the glass's. Springs kept the hot anions from pairing. So fast a quench leaves more disorder than a real glass has, and the composition may really crystallise or unmix. VASP then calculated the cells in r²SCAN+rVV10 at one k-point, without spin. A cell counts as relaxed if no force is over 0.15 eV/Å. A learned potential proposes how the ions follow a strain or a field, and directions in which it slides are pinned. That can leave one cell's modulus a fifth too high. The moduli are Voigt's averages, an upper bound. Neighbours are counted within 1.32 times the cation's usual distance to its three nearest anions, and their means are over the cations. The mean bond length averages each kind of bond's median. The formation energy is from the elements' crystals and molecules, whose runs had their own cutoff and k-meshes, with no correction. The electrons' responses are plain r²SCAN's. The spectrum is of independent electrons on a finer mesh, with the empty bands raised by HSE06's shift. Tauc's line is fitted where α is 30,000 to 200,000 per cm, and no gap is given where it ends well below the cells' lowest transitions. The index is at 633 nm, from ε∞ in a finite field, with that spectrum's dispersion.", "check_against_measurements": {"summary": "Against measurements on dense films and bulk glasses of oxides and oxynitrides, this method's mean error, and its root-mean-square error in a change, were: density 1% low and 5% (45 cases); Young's modulus 18% low and 21% (29 cases); index 1% high and 3% (34 cases); dielectric constant κ 3% low and 37% (76 cases); Tauc gap 13% low and 23% (31 cases, and 1 with no value). Over amorphous materials of all sorts, they were 1% high and 2% for 50 bond lengths, and 1% high and 13% for 53 coordination numbers. No formation energy or thermal conductivity was compared.", "properties": {"density": {"bar": "met", "least_change_taken_as_resolved": "12%"}, "Young's modulus": {"bar": "missed, with an error in a change of 21% (23% among films), against a bar of 11% and 64% for predicting no change", "least_change_taken_as_resolved": "26%"}, "refractive index": {"bar": "missed, with an error in a change of 4.1% among films, against a bar of 3.5% and 19% for predicting no change", "least_change_taken_as_resolved": "7%"}, "dielectric constant κ": {"bar": "missed, with an error in a change of 37% (45% among films), against a bar of 15% and 90% for predicting no change", "least_change_taken_as_resolved": "57%"}, "Tauc gap": {"bar": "missed, with an error in a change of 23%, against a bar of 9% and 39% for predicting no change", "least_change_taken_as_resolved": "26%"}, "mean bond length": {"bar": "missed, with an error in a change of 2.7% among films, against a bar of 2% and 22% for predicting no change", "least_change_taken_as_resolved": "4%"}, "mean coordination number": {"bar": "missed, with an error in a change of 13% (15% among films), against a bar of 10% and 69% for predicting no change", "least_change_taken_as_resolved": "17%"}}}, "atoms_in_the_cell": {"N": 14, "O": 51, "Si": 34, "Zr": 2}, "density_g_per_cm3": 2.446, "youngs_modulus_gpa": 94.238, "mean_coordination": 4.056, "mean_bond_length_angstrom": 1.689, "formation_energy_ev_per_atom": -2.511, "bulk_modulus_gpa": 54.949, "shear_modulus_gpa": 38.808, "failures": [], "structure_from_the_learned_potential": {"cubic_cell_side_angstrom": 11.328, "positions_angstrom": {"N": [[4.135, 5.626, 2.816], [1.89, 7.34, 1.151], [3.846, 2.877, 2.48], [0.031, 1.244, 5.289], [1.508, 10.245, 0.501], [0.443, 0.54, 2.999], [8.691, 6.435, 9.464], [2.8, 1.014, 4.363], [9.773, 10.149, 4.484], [9.883, 11.109, 7.111], [5.037, 9.002, 7.333], [5.298, 7.381, 11.066], [0.223, 9.352, 2.427], [4.867, 7.413, 4.964]], "O": [[6.891, 8.58, 8.969], [5.302, 4.614, 0.693], [10.833, 0.627, 0.553], [5.94, 9.146, 1.852], [2.711, 6.135, 8.171], [1.447, 2.367, 1.114], [4.537, 10.112, 0.047], [2.312, 6.916, 3.712], [1.757, 3.819, 9.006], [8.34, 3.438, 4.812], [8.548, 5.415, 3.202], [7.848, 9.393, 6.571], [6.453, 5.246, 4.894], [5.118, 0.621, 6.675], [0.973, 5.83, 10.273], [1.182, 10.187, 4.993], [1.911, 4.819, 1.677], [10.586, 6.25, 0.609], [2.703, 7.99, 6.373], [3.161, 1.925, 8.145], [7.497, 7.563, 4.296], [0.727, 6.294, 6.465], [7.061, 6.829, 1.748], [1.306, 1.521, 10.127], [9.352, 9.159, 9.12], [11.077, 8.678, 7.174], [7.588, 0.329, 5.436], [4.393, 11.161, 9.025], [6.82, 7.071, 6.793], [7.824, 8.478, 11.258], [9.299, 8.011, 2.576], [4.622, 0.186, 2.365], [6.419, 3.8, 2.84], [10.372, 4.815, 8.467], [6.761, 2.51, 6.585], [2.673, 11.107, 6.901], [3.85, 9.878, 4.963], [5.519, 1.611, 4.333], [9.51, 6.661, 6.708], [0.465, 1.863, 7.791], [10.835, 7.685, 4.653], [3.162, 5.471, 5.645], [2.567, 8.981, 9.624], [10.62, 3.149, 11.023], [3.272, 9.289, 2.306], [9.435, 2.412, 6.925], [0.335, 10.392, 9.131], [0.235, 8.297, 10.595], [1.356, 3.181, 3.591], [8.06, 4.611, 7.311], [3.524, 5.314, 10.399]], "Si": [[10.351, 8.763, 3.546], [2.305, 6.451, 6.645], [6.513, 8.025, 0.802], [2.248, 5.258, 9.407], [2.53, 6.199, 2.261], [7.469, 4.43, 3.906], [6.254, 1.234, 5.732], [2.624, 10.877, 5.294], [10.636, 1.34, 6.822], [8.728, 10.566, 5.872], [6.431, 6.818, 5.253], [10.875, 7.377, 6.238], [8.291, 8.089, 9.74], [8.142, 6.965, 2.933], [3.734, 6.314, 4.359], [4.581, 10.059, 1.646], [2.173, 3.297, 2.184], [4.958, 4.196, 2.265], [6.655, 8.594, 7.356], [0.589, 6.983, 0.104], [1.798, 8.996, 1.692], [8.176, 3.263, 6.435], [1.694, 2.23, 8.736], [3.879, 0.535, 7.698], [4.787, 5.859, 11.174], [1.191, 1.661, 4.086], [1.201, 9.59, 10.256], [4.153, 8.63, 5.967], [9.091, 5.701, 7.944], [0.32, 1.938, 0.014], [10.475, 9.834, 8.154], [4.208, 1.384, 3.391], [11.227, 11.064, 4.445], [0.317, 10.953, 1.579]], "Zr": [[4.503, 9.29, 9.561], [10.202, 4.998, 10.403]]}}, "structure_relaxed_by_dft": {"cubic_cell_side_angstrom": 11.343, "positions_angstrom": {"N": [[4.145, 5.626, 2.832], [1.886, 7.336, 1.146], [3.862, 2.88, 2.504], [0.015, 1.248, 5.292], [1.498, 10.232, 0.5], [0.436, 0.533, 3.012], [8.71, 6.478, 9.458], [2.792, 1.012, 4.365], [9.781, 10.163, 4.494], [9.903, 11.122, 7.121], [5.048, 9.034, 7.336], [5.301, 7.393, 11.086], [0.226, 9.368, 2.44], [4.874, 7.43, 4.974]], "O": [[6.901, 8.61, 8.979], [5.286, 4.617, 0.701], [10.871, 0.627, 0.555], [5.94, 9.158, 1.853], [2.692, 6.14, 8.174], [1.485, 2.339, 1.131], [4.545, 10.135, 0.048], [2.321, 6.944, 3.699], [1.762, 3.817, 9.009], [8.351, 3.456, 4.83], [8.561, 5.44, 3.22], [7.873, 9.402, 6.589], [6.463, 5.265, 4.903], [5.128, 0.621, 6.689], [0.971, 5.823, 10.28], [1.179, 10.196, 5.017], [1.938, 4.815, 1.674], [10.598, 6.255, 0.602], [2.71, 8.003, 6.376], [3.162, 1.925, 8.134], [7.506, 7.583, 4.305], [0.723, 6.307, 6.458], [7.063, 6.841, 1.755], [1.343, 1.513, 10.141], [9.365, 9.193, 9.144], [11.066, 8.679, 7.178], [7.599, 0.328, 5.458], [4.393, 11.183, 9.046], [6.824, 7.09, 6.809], [7.825, 8.494, 11.274], [9.3, 8.037, 2.571], [4.616, 0.182, 2.379], [6.441, 3.812, 2.845], [10.374, 4.817, 8.499], [6.769, 2.518, 6.593], [2.685, 11.107, 6.909], [3.855, 9.896, 4.961], [5.526, 1.609, 4.345], [9.516, 6.649, 6.701], [0.458, 1.862, 7.812], [10.825, 7.691, 4.65], [3.158, 5.487, 5.644], [2.591, 8.985, 9.637], [10.695, 3.153, 11.034], [3.275, 9.293, 2.296], [9.441, 2.408, 6.935], [0.351, 10.395, 9.132], [0.251, 8.29, 10.579], [1.356, 3.187, 3.593], [8.065, 4.615, 7.339], [3.526, 5.324, 10.396]], "Si": [[10.358, 8.78, 3.545], [2.302, 6.465, 6.646], [6.514, 8.036, 0.801], [2.243, 5.258, 9.414], [2.543, 6.202, 2.258], [7.482, 4.447, 3.918], [6.262, 1.236, 5.745], [2.628, 10.891, 5.296], [10.649, 1.345, 6.832], [8.743, 10.579, 5.886], [6.435, 6.839, 5.265], [10.876, 7.379, 6.235], [8.301, 8.116, 9.752], [8.149, 6.988, 2.94], [3.739, 6.336, 4.36], [4.583, 10.075, 1.651], [2.192, 3.296, 2.194], [4.971, 4.199, 2.28], [6.663, 8.619, 7.366], [0.591, 6.981, 0.089], [1.797, 8.988, 1.695], [8.187, 3.273, 6.454], [1.699, 2.228, 8.742], [3.885, 0.53, 7.707], [4.788, 5.863, 11.182], [1.176, 1.667, 4.088], [1.215, 9.592, 10.261], [4.159, 8.652, 5.972], [9.099, 5.717, 7.96], [0.362, 1.931, 0.02], [10.492, 9.847, 8.164], [4.208, 1.385, 3.406], [11.239, 11.071, 4.462], [0.333, 10.966, 1.585]], "Zr": [[4.526, 9.31, 9.579], [10.185, 4.989, 10.433]]}}, "run_times": ["melt and quench on the learned potential PET-MAD-S 1.6 (with VASP's single points, to correct its pressure), 6 runs (98 to 101 atoms): 3,751 to 7,976 s each on 4 vCPUs (AMD EPYC, Intel Xeon).", "r²SCAN+rVV10 relaxation in VASP, 6 runs (98 to 101 atoms): 259 to 1,425 s each on 16 vCPUs (AMD EPYC, Intel Xeon).", "r²SCAN response to a field in VASP, 4 runs (98 to 101 atoms): 1,181 to 1,474 s each on 16 vCPUs (AMD EPYC, Intel Xeon).", "r²SCAN+rVV10 force constants in VASP, 4 runs (98 to 101 atoms): 571 to 993 s each on 16 vCPUs (AMD EPYC, Intel Xeon).", "r²SCAN+rVV10 elastic constants in VASP, 6 runs (98 to 101 atoms): 657 to 1,297 s each on 16 vCPUs (AMD EPYC, Intel Xeon).", "HSE06 levels in VASP, 4 runs (98 to 101 atoms): 119 to 182 s each on 16 vCPUs (AMD EPYC).", "r²SCAN optical spectrum in VASP, 4 runs (98 to 101 atoms): 386 to 689 s each on 16 vCPUs (AMD EPYC, Intel Xeon).", "r²SCAN response to a field in VASP (again, by damped steps, as the Born charges had missed their sum rule), 2 runs (98 atoms): 1,313 to 1,850 s each on 16 vCPUs (AMD EPYC, Intel Xeon)."]}